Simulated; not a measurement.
{"formula": "Cu3CoSe4", "space_group": "P-43m", "property": "band gap", "method": {"name": "HSE06, without phonons or spin–orbit coupling", "program": "dft", "known_error": "In our tests HSE06 left no gap in two magnets that are measured to have one of about 1 eV or more."}, "notes": ["The calculation keeps the crystal's symmetry, so it could miss a gap that needs orbitals or charges to order, or atoms to pair.", "The remaining notes are on the crystal's structure and ground state.", "Without a U, r²SCAN can turn an insulating sulfide or selenide with moments into a metal, as r²SCAN did GaV₄S₈ in our tests, though most such metals had no gap in HSE06 either.", "r²SCAN can give a metal moments that are too large, or that the real one lacks, and can choose the wrong order."], "caution": "The crystal's structure or ground state is in some doubt; see the notes after the results.", "structure": {"cell": {"a": 5.477}, "sites": [["Cu", "3c", 0, 0.5, 0.5], ["Co", "1b", 0.5, 0.5, 0.5], ["Se", "4e", 0.2484, 0.2484, 0.2484]], "relaxed_in": "r²SCAN", "starting_structure": "a calculated one from the Alexandria database"}, "values": {"band_gap_eV": 0.0}, "ground_state": {"method": "r²SCAN", "program": "dft", "energy_above_hull_meV_per_atom": 59, "band_gap_eV": 0.0, "magnetic_order": "antiferromagnetic"}, "notes_on_the_results": {"notes": ["The remaining notes are on the crystal's structure and ground state.", "The Co ions lie on a symmetry axis and, by a rough count from the net moment, may have their d level partly filled. Uniform strains that split it led to no clearly lower state, but no run started from a Jahn–Teller distortion that alternates from ion to ion. So r²SCAN could have missed a gap that needs such a distortion, or an order of the orbitals or charges.", "In its magnetic order, a distortion strains the crystal by up to 2.3%, which is averaged out in the structure that is given."]}, "run_times": {"this_property": ["HSE06 single point with band energies, 2 runs (16 atoms, 75 k-points, bands at 8 k-points, spin-polarised): 2.3 to 3.0 min each on 32 vCPUs (Intel Xeon).", "PBEsol+U single point, 3 runs (16 atoms, 8 k-points, spin-polarised): 16 to 23 s each on 4 vCPUs (Intel Xeon), summing to 56 s.", "PBEsol+U search for the lowest filling of the orbitals (16 atoms, 8 k-points, spin-polarised, light settings): 78 s on 4 vCPUs (Intel Xeon).", "PBEsol+U single point (16 atoms, 8 k-points, spin-polarised): 33 s on 4 vCPUs (Intel Xeon).", "Together these used 3.0 vCPU-hours."]}}